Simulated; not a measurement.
{"formula": "Cs2IrBrCl5", "space_group": "I4mm", "property": "effective masses", "method": {"name": "r²SCAN+rVV10 without spin–orbit coupling or phonons, as the bare bands' conductivity masses, averaged over each edge's carriers at 300 K", "program": "The DFT code and BoltzTraP2 26.3.1 (and the DFT code for the ground state's spin–orbit coupling)"}, "notes": ["A carrier's mass is the harmonic mean over directions.", "The distance to the next band is the least at one k-point, among the states within 0.1 eV of the edge.", "The masses are averaged over magnetic domains.", "Spin–orbit coupling on its heavy atoms can change the masses markedly.", "The moments are held in their order, which a real crystal may have lost at 300 K. Another order, even of nearly the same energy, can halve or double a heavy mass.", "The remaining notes are on the crystal's structure and ground state.", "The ground state's two gaps alone don't show whether spin–orbit coupling has inverted the bands.", "Without a U, the gap in r²SCAN+rVV10 of a compound with moments on an open d shell can be several times too narrow.", "The magnetic orders were compared without spin–orbit coupling, which is strong on Ir, and can change which is lowest.", "r²SCAN+rVV10 can choose the wrong magnetic order, or give one to a crystal that really has none."], "caution": "Some of these results are doubtful; see the notes after them.", "structure": {"cell": {"a": 7.3, "c": 9.933}, "sites": [["Cs", "4b", 0, 0.5, 0], ["Ir", "2a", 0, 0, 0.2494], ["Br", "2a", 0, 0, 0.001], ["Cl", "2a", 0, 0, 0.4848], ["Cl", "8c", 0.2266, 0.2266, 0.2498]], "relaxed_in": "r²SCAN+rVV10", "starting_structure": "a calculated one from the Alexandria database"}, "values": {"electron_mass_mₑ": 15, "electron_masses_by_direction_mₑ": {"in the ab plane": 16, "along c": 14}, "electron_density_of_states_mass_mₑ": 8.0, "effective_density_of_conduction_states_at_300_K_per_cm3": 5.7e+20, "distance_to_the_next_conduction_band_of_its_spin_eV": 1.78, "hole_mass_mₑ": 4.6, "hole_masses_by_direction_mₑ": {"in the ab plane": 4.2, "along c": 5.5}, "hole_density_of_states_mass_mₑ": 3.9, "effective_density_of_valence_states_at_300_K_per_cm3": 1.9e+20, "distance_to_the_next_valence_band_of_its_spin_eV": 0.04}, "ground_state": {"method": "r²SCAN+rVV10", "program": "The DFT code, and the DFT code for spin–orbit coupling, in r²SCAN's locally collinear form", "energy_above_hull_meV_per_atom": null, "magnetic_order": "antiferromagnetic", "kind_of_order_is_decided_in_this_method": false}, "notes_on_the_results": {"notes": ["The gap of these bands, 0.19 eV, is well under HSE06's, 1.29, so their edges may be other states than the real ones, or have other shapes.", "The magnetic cell is twice as large as the crystal's primitive cell. That folds the bands, so the next band can be the same one, brought from another wavevector.", "The remaining notes are on the crystal's structure and ground state.", "The magnetic order is undecided, since the lowest states are too close to rank with confidence.", "In its magnetic order, a distortion strains the crystal by up to 0.4%, which is averaged out in the structure that is given.", "Spin–orbit coupling takes the ground state's largest spin moment from 0.55 to 0.16 μB.", "The two runs' gaps are 0.42 eV with the coupling and 0.20 eV without it. The gap with the coupling is given as it stands, so its difference from the ground state's own gap includes the change of PAW data.", "With spin–orbit coupling, Ir's spin density can point many ways within each atom, and r²SCAN has no unique form for that. The run with it takes the locally collinear form, which follows the spin's direction at each point. The gap and Ir's spin can depend strongly on that choice, and on the code. The projected form, which is the DFT code's default and takes only the spin along one axis, tends to give narrower gaps, and the multicollinear form wider ones. None is known to be the most accurate."], "on_the_method": {"known_error": "We have no test on magnets or on bands as narrow as its electrons' and holes', whose masses depend strongly on the functional, and whose real carriers often hop as small polarons."}}, "run_times": {"this_property": ["r²SCAN+rVV10 single point with band energies, 5 runs (18 atoms, 128 k-points, spin-polarised): from 72 s (bands at 34 k-points) to 7.2 min (bands at 320 k-points) on 16 vCPUs, summing to 14 min.", "BoltzTraP2, band interpolation and Boltzmann transport (18 atoms, 10 bands, 312 irreducible k-points): 5 s on 4 vCPUs (AMD EPYC).", "Together these used 3.8 vCPU-hours."]}}